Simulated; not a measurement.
{"fragment": "H", "formula": "H", "covered_by": "O*, 10 in the cell, or 9.8 a nm²", "face": "Ru(0001)", "about": "Part of a network of reactions for the thermal atomic layer deposition of Ru on itself. The slab was cut from the crystal at rev-vdW-DF2's lattice (a = 2.711, c = 4.276 Å), and is 6.4 Å thick, with its lowest 50% of atoms held. In rev-vdW-DF2's tests of this slab with Cl, CO and an adatom, a finer k-mesh than the energies' moved an energy of adsorption by up to 0.01 eV (0.5%), a wider cell (where the site was the same) by 0.01 eV (0.6%), and more held layers by 0.07 eV (3.3%), where the percentages are of those energies' mean size.", "method": "Plane-wave PAW DFT in our DFT code. rev-vdW-DF2 made the structures and vibrations, from starts that learned potentials proposed, and r²SCAN+rVV10, optB88-vdW and RPBE are single points on those structures. optB88-vdW is close kin to rev-vdW-DF2, so their agreement shows little. RPBE has no dispersion, so it binds large fragments too weakly, to the slab and to each other. A star marks what is adsorbed. Energies are electronic, with no zero-point energy unless they say so. PET-MAD ran with D3 dispersion. The slab is Ru64, with its lowest 32 atoms held, in a cell of 1.02 nm² by 20 Å, with a dipole correction. Its k-mesh is 2×2 shifted for structures and 3×3 shifted for energies, which are extrapolated from a Gaussian smearing of 0.2 eV. Each energy had a search for lower electronic states. rev-vdW-DF2's also tested for a magnet, and the other methods have spin only where it found one. In a bond or a structure the slab's atoms are marked (s) and the layer's (l), and z is from the slab's highest atom under the layer alone. Atoms count as bonded within 1.22 times the sum of their covalent radii plus 0.1 Å, and hollows of different stacking aren't told apart. Wavenumbers are with the slab held still, so by the reduced mass the stretch of a bond to one of its atoms is too low, by up to about half where that atom is much the lighter. The layer is held still too, so the stretch of a heavy atom's bond to one of its light atoms can be several times too low. The layer's copies are spectators, and whatever the equation names is added to them. Every structure has that same count, which stay whole on the slab but are arranged anew, and its energy is taken against the layer alone, as its own search arranged it, which needn't be the lowest way. What is added can squeeze the spectators into the rest of a small cell, which can cost more than on a wide face at this coverage. Only a metal atom that is added, bare or in a complex, may bond to spectators, and not if one of its ligands is their like. Any other bond to one counts as another species, and so as another step. Whether such a layer would form, or last at a process's temperature, isn't tested here.", "the_layer_alone_in_rev-vdW-DF2": {"copies_by_their_bonds": {"O to 3 Ru": 10}}, "known_errors": ["Against 9 binding energies of H, O and small molecules on Ru, Rh and Ir, derived from measurements, the mean absolute error was 0.33 eV (29% of the mean size) in rev-vdW-DF2, 0.49 (43%) in r²SCAN+rVV10, 0.33 (29%) in optB88-vdW and 0.29 (25%) in RPBE. In rev-vdW-DF2, all of them were too strong. RPBE's error is mostly that of NH₃ and two alkanes, which it binds too weakly or not at all. In rev-vdW-DF2, 7 differences between them of over 0.2 eV (0.61 on average) were 25% off, and 100% had the right sign. So rev-vdW-DF2 missed our pass mark (0.2 eV and 25%, with differences under 50% off and 85% right in sign). Trends between faces are barely tested. No measured case had a halogen, a precursor or a large ligand, or was on Mo or a compound.", "That check is of clean faces. Among spectators only two values were checked, water's binding among O on Ru and CO's barrier to burning among O on Rh (with 0.44 of a layer, against the measured 0.5), and the mean absolute error was 0.18 eV (20% of the mean size) in rev-vdW-DF2, 0.33 (37%) in r²SCAN+rVV10, 0.18 (21%) in optB88-vdW and 0.27 (30%) in RPBE. These are too few for a pass.", "A lower arrangement may exist. A fragment that is no step's reactant has seldom had such a start.", "Of 161 random states and tops on covered faces, a search twice as long from another seed found one lower by over 0.1 eV for 29 (18%), by 1.12 eV at most, and only a higher one for 25. It found one for 1 of the 2 that had none.", "In 14 random cases with no spin in the narrower cells, VASP's r²SCAN+rVV10 gave the saddles' heights over their two ends within 0.008 eV of this program's on average (1.0% of their mean size), and 0.04 eV at worst."], "search": "The learned potential PET-MAD relaxed 56 starts, and then 32 changes to the lowest. Another learned potential relaxed the lowest again. DFT relaxed 5 of the proposed structures.", "reaction": "0.5 H2(g) → H*", "its_energy_eV": {"covered": {"rev-vdW-DF2": -0.2, "r²SCAN+rVV10": -0.3, "optB88-vdW": -0.13, "RPBE": -0.04, "range": "0.26 eV, 155% of their mean size (0.17 eV without RPBE)", "signs": "agree"}, "clean": {"rev-vdW-DF2": -0.62, "r²SCAN+rVV10": -0.73, "optB88-vdW": -0.56, "RPBE": -0.47}}, "rise_from_the_clean_face_eV": {"rev-vdW-DF2": 0.42, "r²SCAN+rVV10": 0.42, "optB88-vdW": 0.42, "RPBE": 0.43, "range": "0.01 eV, 2% of their mean size (0.00 eV without RPBE)", "signs": "agree"}, "in_rev-vdW-DF2": {"bonded": "H to 3 Ru", "bonded_on_the_clean_face": "H to 3 Ru", "bonds_to_the_slab_Å": {"H1–Ru(s)": [1.81, 1.9, 1.9]}, "bader_charge_e": -0.18, "work_function_eV": {"the_layer_alone": 6.38, "with_it": 6.35}, "wavenumbers_cm-1": "725 891 1252", "to_the_nearest_spectators_Å": ["H1–O(l) 2.67", "H1–O(l) 2.67", "H1–O(l) 2.71"], "structure_Å": "H1 0.00 0.00 0.91; Ru(s) -1.38 -0.81 -0.12; Ru(s) 1.34 -0.78 -0.02; Ru(s) 0.01 1.60 -0.12; O(l) -1.31 2.31 1.18; O(l) -2.65 -0.02 1.18; O(l) 1.28 -2.38 1.19"}, "run_times": ["a search for a fragment's layers with the learned potential PET-MAD (82 atoms): 707 s on 16 vCPUs (AMD EPYC).", "anneals by molecular dynamics, and relaxations with a learned potential, and not DFT (74 atoms): 107 s on one shared H100.", "relaxations with a learned potential, and not DFT, 2 runs (74 to 75 atoms): 1 s each on one shared H100.", "rev-vdW-DF2 relaxation of a slab in our DFT code, 9 runs (74 to 75 atoms): 35 to 156 s each on 16 vCPUs (AMD EPYC, Intel Xeon).", "rev-vdW-DF2 single point on a slab in our DFT code, with a search for lower electronic states, 4 runs (74 to 75 atoms): 21 to 246 s each on 16 vCPUs (AMD EPYC, Intel Xeon).", "a search for a fragment's poses with the learned potential PET-MAD (65 atoms): 41 s on 16 vCPUs (AMD EPYC).", "a search for a fragment's poses among spectators with the learned potential PET-MAD (75 atoms): 86 s on 16 vCPUs (AMD EPYC).", "r²SCAN+rVV10 single point on a slab in our DFT code, with a search for lower electronic states, 2 runs (74 to 75 atoms): 97 to 110 s each on 16 vCPUs (AMD EPYC).", "optB88-vdW single point on a slab in our DFT code, with a search for lower electronic states, 2 runs (74 to 75 atoms): 39 to 75 s each on 16 vCPUs (AMD EPYC).", "RPBE single point on a slab in our DFT code, with a search for lower electronic states, 2 runs (74 to 75 atoms): 25 to 35 s each on 16 vCPUs (AMD EPYC).", "rev-vdW-DF2 force constants of an adsorbate by finite differences in our DFT code (75 atoms): 80 s on 16 vCPUs (AMD EPYC)."]}